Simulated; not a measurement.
{"formula": "Ag4Zn2In", "space_group": "P1", "property": "orbital make-up of the electronic states", "method": {"name": "r²SCAN, with Löwdin's projections of the states", "program": "our DFT code", "known_error": "In our tests on 61 crystals, our DFT code and VASP agreed within 0.05 eV on a centre and 1 point on a share nine times in ten, but another choice of orbitals often changes a share by 10 to 60% of itself, and typically moves a centre by 0.1 eV, or by 0.3 for an early metal's d and 0.7 for a metal's p."}, "notes": ["Our DFT code projects the states on free atoms' orbitals, made orthogonal by Löwdin's method, and our own script averages over energy, so counts and shares are approximate.", "A shell's centre is the mean energy of the middle 80% of its filled states, over all its element's atoms, and its marks are the means around their 10% and 90% points. Its count includes its share of the bonds, so a formally empty shell has one too.", "In our tests against measurement (in arXiv:1505.05245 and arXiv:2007.11150), r²SCAN put the d states of Zn and Cd 1.6 to 3.2 eV too high.", "Energies are from the Fermi level, and states are counted down to −12 eV, or −17 for Zn 3d, In 5s and In 5p. A shell may have gaps between its marks, so its centre is a mean and needn't be a level. Weight in a distant band can pull a mark far out, and the centre too.", "Densities of states are of both spins, and are converged to about 5%, except beside narrow peaks and in dips. Those at the Fermi level are averaged over about 0.1 eV, so beside a steep edge they take in its tail.", "These states are calculated without spin–orbit coupling, which would split In 5p."], "caution": "Some of these results are doubtful; see the notes after them.", "structure": {"cell": {"a": 5.496, "b": 6.849, "c": 7.491, "alpha": 65.32, "beta": 70.13, "gamma": 76.03}, "sites": [["Ag", "1a", 0, 0, 0], ["Ag", "1a", 0.0306, 0.178, 0.269], ["Ag", "1a", 0.1234, 0.5781, 0.2892], ["Ag", "1a", 0.2773, 0.1274, 0.5737], ["Ag", "1a", 0.4682, 0.898, 0.1268], ["Ag", "1a", 0.5954, 0.4804, 0.4168], ["Ag", "1a", 0.8443, 0.4415, 0.712], ["Ag", "1a", 0.9053, 0.6195, 0.9728], ["Zn", "1a", 0.1872, 0.7556, 0.5442], ["Zn", "1a", 0.2996, 0.347, 0.8283], ["Zn", "1a", 0.4069, 0.7127, 0.8503], ["Zn", "1a", 0.7063, 0.8429, 0.4286], ["In", "1a", 0.5539, 0.2945, 0.1388], ["In", "1a", 0.7413, 0.0472, 0.6974]], "relaxed_in": "r²SCAN", "starting_structure": "a calculated one from the Alexandria database"}, "values": {"filled_shells": {"Ag 4d": {"electrons_per_atom": 9.8, "centre_eV": -5.17, "lower_mark_eV": -6.4, "upper_mark_eV": -4.0}, "Zn 3d": {"electrons_per_atom": 10.0, "centre_eV": -7.72, "lower_mark_eV": -8.0, "upper_mark_eV": -7.1}, "In 5s": {"electrons_per_atom": 1.5, "centre_eV": -5.98, "lower_mark_eV": -8.8, "upper_mark_eV": -1.3}, "In 5p": {"electrons_per_atom": 3.0, "centre_eV": -3.37, "lower_mark_eV": -7.0, "upper_mark_eV": -0.6}}, "states_at_the_fermi_level_per_eV_per_atom": 0.28, "mean_states_per_eV_per_atom_in_ranges_from_the_fermi_level": {"−1.5 to 0 eV": 0.28, "−0.3 to 0 eV": 0.29, "0 to 0.3 eV": 0.26, "0 to 1.5 eV": 0.23}, "shares_at_the_fermi_level_percent": {"In 5p": 26, "Ag 4d": 9, "In 5s": 5, "Zn 3d": 1, "the rest": 59}, "states_at_the_fermi_level_per_eV_per_atom_of_its_element": {"Ag 4d": 0.046, "Zn 3d": 0.006, "In 5s": 0.097, "In 5p": 0.5}}, "ground_state": {"method": "r²SCAN", "program": "our DFT code", "energy_above_hull_meV_per_atom": 35, "magnetic_order": "none"}, "notes_on_the_results": {"notes": ["Within 1.5 eV of the Fermi level the density of states, per eV and atom and averaged over about 0.1 eV, is highest (0.30) at −0.20 eV. Within 1.5 eV of the Fermi level it is lowest (0.20) at +1.15 eV.", "The rest of the states lies in shells that aren't named, such as most elements' outer s, or in no orbital, as between the atoms. At the Fermi level it is so large that the named shells are a poor description. Most metals' empty p shells aren't projected on, so their neighbours' counts and shares take in part of that weight."]}, "run_times": {"this_property": ["Our DFT code, r²SCAN single point with density of states (14 atoms, 252 k-points, 1,430-point k-mesh for the density of states): 9.7 min on 16 vCPUs (Intel Xeon)."]}}